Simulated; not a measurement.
{"formula": "Ga7AlAs8", "space_group": "F-43m", "property": "a dopant's or impurity's charge states, levels and formation energy", "of": {"defect": "Cu on Al's site"}, "series": ["Guests on Al's site in Ga7AlAs8 (F-43m)", "Cu on Al's site in different crystals"], "results": {"r²SCAN": {"method": {"name": "r²SCAN supercell at one k-point, searched from several starting structures in PBEsol, corrected for its size, and set against HSE06's band edges, with the energies of the states that are stable or nearly so from a larger supercell of 128 atoms at four k-points", "program": "VASP 6.6.1 for the supercells and the alignment of the band edges, and our DFT code for the host's permittivities, gap in HSE06 and competing phases, with our own scripts for the search, the relaxations and the size correction", "known_error": "As it's run here, against 45 measured levels of 3d metals on a site (19 in Si or Ge), this method was 0.21 eV off on average, or 17% of the gap (101% at worst), and mostly too high, where guessing mid-gap is 24% off. Any that it didn't find in the gap (8) count as at its edge. That missed our pass mark, since it often mistook the change from one guest to another. As it's run here, 30 levels of 3d metals were 0.19 eV from measured ones on average, or 22% of their mean depth, and mostly too high. Any that it didn't find in the gap (1) count as at its edge. The tests of the method as it's run here weren't blind: the calculation, and our rules for which values count, were refined after results on those cases had been seen, though nothing was fitted to them. With earlier builds and no larger supercell, a blind test passed our mark on 28 levels of Ti to Cu, nearly all in tetrahedral semiconductors, whose depths were 0.18 eV from measured ones on average (21% of the mean depth), though both in gaps of over 3.5 eV were 0.8 eV too high. Formation energies were checked only for 8 interstitial 3d metals in Si, and were 0.43 eV (16%) from measured ones on average, and mostly too low.", "formation_energies": "They are VASP's, all raised by 0.01 eV, which is our DFT code's difference from it on single points at a charge of −2, each with its own elements. That is because VASP's PAW files here are lighter."}, "values": {"host_band_gap_in_HSE06_eV": 1.48, "stable_charges": [0, -1, -2], "further_charges_may_be_stable": true, "transition_levels": [{"charges": "0/-1", "above_valence_band_eV": null, "below_conduction_band_eV": null}, {"charges": "-1/-2", "above_valence_band_eV": 0.6, "below_conduction_band_eV": 0.88}], "formation_energy_with_fermi_level_at_valence_band_top_eV": {"0": 1.51, "-1": 1.65, "-2": 2.25}, "formation_energy_with_fermi_level_in_mid_gap_eV": 0.77, "growth_for_these_energies": {"favours_the_defect": "most", "chemical_potentials_from_elements_at_0_K_eV": {"Cu": 0.0, "Al": -1.24}, "in_equilibrium_with": ["elemental Cu", "solid CuAs₁₀ (structure by analogy)", "solid AlAs from the Materials Project"]}, "unpaired_electrons": {"0": 2, "-1": 1, "-2": 0}}, "bader_charges": {"method": "Bader's partition of r²SCAN's density in our DFT code, on VASP's structures and spins, in units of e. They are usually much smaller than formal charges.", "by_the_cell's_charge": {"0": {"guest": 0.28, "nearest_neighbours": [{"element": "As", "count": 4, "mean_charge": -0.65, "in_the_perfect_crystal": -1.11}]}, "−1": {"guest": 0.26, "nearest_neighbours": [{"element": "As", "count": 4, "mean_charge": -0.68, "in_the_perfect_crystal": -1.11}]}, "−2": {"guest": 0.2, "nearest_neighbours": [{"element": "As", "count": 4, "mean_charge": -0.69, "in_the_perfect_crystal": -1.11}]}}}, "second_code": {"method": "Our DFT code repeated the stable states in r²SCAN as single points on VASP's structures and spins, with its own PAW files and its own energies of the elements. It then searched each for a lower electronic state, with the spin free and the atoms held. The structures, the band edges, any change in a larger supercell and any hydrogen-like estimate are taken from the first calculation, so those aren't checked.", "levels_above_valence_band": {"(−1/−2)": {"VASP_eV": 0.6, "dft_eV": 0.61, "difference_as_percent_of_the_gap": 0.2}}, "formation_energy_from_the_elements_in_mid_gap": {"VASP_eV": 2.0, "dft_eV": 2.01, "difference_as_percent": 0.3}, "search_by_charge": {"0": "It found no state more than 0.05 eV lower.", "−1": "It found no state more than 0.05 eV lower.", "−2": "It found no state more than 0.05 eV lower."}}}, "HSE06": {"method": {"name": "HSE06 supercell at one k-point, with the atoms relaxed from where r²SCAN left them after a search in PBEsol, and corrected for its size, with r²SCAN's changes of energy in a larger supercell of 128 atoms at four k-points", "program": "Our DFT code, after the semilocal runs in VASP 6.6.1, with our own scripts for the search, the relaxations and the size correction", "known_error": "As it's run here, against 45 measured levels of 3d metals on a site (19 in Si or Ge), this method was 0.18 eV off on average, or 16% of the gap (101% at worst), where guessing mid-gap is 24% off. Any that it didn't find in the gap (7) count as at its edge. That missed our pass mark, since it often mistook the change from one guest to another. As it's run here, 30 levels of 3d metals were 0.18 eV from measured ones on average, or 21% of their mean depth. Any that it didn't find in the gap (5) count as at its edge. The tests of the method as it's run here weren't blind: the calculation, and our rules for which values count, were refined after results on those cases had been seen, though nothing was fitted to them."}, "values": {"host_band_gap_eV": 1.48, "stable_charges": [0, -1, -2], "further_charges_may_be_stable": true, "transition_levels": [{"charges": "0/-1", "above_valence_band_eV": 0.19, "doubt": "Its hole may be widely spread, which in so small a cell makes it too deep"}, {"charges": "-1/-2", "above_valence_band_eV": 0.68, "below_conduction_band_eV": 0.8, "doubt": "Its hole may be widely spread, which in so small a cell makes it too deep"}]}}, "DD-RSH-CAM": {"method": {"name": "DD-RSH-CAM supercell at one k-point, with the atoms relaxed from where r²SCAN left them after a search in PBEsol, and corrected for its size, with r²SCAN's changes of energy in a larger supercell of 128 atoms at four k-points", "program": "Our DFT code, after the semilocal runs in VASP 6.6.1, with our own scripts for the search, the relaxations and the size correction", "known_error": "As it's run here, against 42 measured levels of 3d metals on a site (19 in Si or Ge), this method was 0.23 eV off on average, or 19% of the gap (89% at worst), where guessing mid-gap is 24% off. Any that it didn't find in the gap (7) count as at its edge. That missed our pass mark, since it often mistook the change from one guest to another. It gave no value for 3 more. As it's run here, 27 levels of 3d metals were 0.44 eV from measured ones on average, or 51% of their mean depth. We count that as a miss. Any that it didn't find in the gap (7) count as at its edge. It gave no value for 3 more, which may be the harder ones. The tests of the method as it's run here weren't blind: the calculation, and our rules for which values count, were refined after results on those cases had been seen, though nothing was fitted to them."}, "values": {"host_band_gap_eV": 1.71, "stable_charges": [0, -1, -2], "further_charges_may_be_stable": true, "transition_levels": [{"charges": "0/-1", "above_valence_band_eV": null, "below_conduction_band_eV": null}, {"charges": "-1/-2", "above_valence_band_eV": 0.95, "below_conduction_band_eV": 0.76}], "capture_of_a_carrier": {"charge_before": -2, "captures": "hole", "zero_phonon_line_eV": 0.95, "relaxation_energy_eV": 0.17, "mean_phonon_energy_meV": 23, "huang_rhys_factor": 7.3, "classical_barrier_to_nonradiative_capture_eV": 0.94, "emission_peak_if_radiative_eV": 0.79, "emission_width_at_300_K_eV": 0.22}}}}, "formation_energy_from_the_elements_in_mid_gap": {"about": "The guest comes from its element at 0 K, and any atom that it replaces returns to its own, so no compound limits their chemical potentials. The Fermi level is in the middle of HSE06's gap, and each method has its own lowest charge there. The elements have r²SCAN's structures and magnetic orders in each method, but for weak moments and moves worth under 0.05 eV, and any change that r²SCAN found in a larger supercell is added in each. Unless it's noted otherwise, the r²SCAN and rev-vdW-DF2 values are VASP's, shifted by our DFT code's difference from it on single points in r²SCAN. The HSE06 value comes from the same code and supercells as its levels, with no dispersion forces. The rev-vdW-DF2 value comes from single points in VASP on r²SCAN's structures and spins, at each charge within 0.5 eV of the lowest in r²SCAN. HSE06's and rev-vdW-DF2's formation energies haven't been checked against measurements.", "r²SCAN": {"program": "VASP, shifted towards our DFT code", "charge": -2, "energy_eV": 2.01}, "HSE06": {"program": "our DFT code", "charge": -2, "energy_eV": 2.02, "by_charge_with_fermi_level_at_valence_band_top_eV": {"0": 2.64, "−1": 2.82, "−2": 3.51}}, "rev-vdW-DF2": {"program": "VASP, shifted towards our DFT code", "charge": -2, "energy_eV": 1.74}, "agreement": {"on_the_sign": "they agree", "spread_eV": 0.28, "spread_as_percent_of_the_mean_size": 15}}, "explaining_quantities": {"about": "These are for the first supercell, and the charges that came out stable, except those whose energy is only an estimate. Each functional relaxes from the last one's structure, and stops once it's predicted to gain under 8 meV more (16 in r²SCAN, after its first step), so distances may be a few hundredths of an Å off its own minimum, or still the last one's. One k-point can split bonds that should be equal, by as much as 6% for a soft centre in a narrow gap, and so a splitting of that size doesn't show a real distortion. A guest's move off its site may be false too. Orbitals are Kohn–Sham ones at the supercell's one k-point, which misses the band edges, and count from that functional's own valence-band top with no correction for the cell's charge, so they aren't transition levels. The nearest atoms needn't all be bonded.", "host_band_edges_on_r²SCAN's_structure_with_the_mean_potentials_aligned": {"r²SCAN": {"valence_band_top_eV": 0.0, "conduction_band_bottom_eV": 1.06}, "HSE06": {"valence_band_top_eV": -0.17, "conduction_band_bottom_eV": 1.31}}, "host_static_permittivity_in_r²SCAN_principal_values": [13.1, 13.1, 13.1], "r²SCAN": {"moments_and_shares": "within VASP's atomic spheres", "nearest_atoms_of_the_replaced_atom_Å": {"As": [2.45, 2.45, 2.45, 2.45]}, "by_charge": {"0": {"nearest_atoms_Å": {"As": [2.35, 2.38, 2.38, 2.38]}, "guest_off_its_site_Å": 0.01, "largest_move_of_a_host_atom_Å": 0.1, "the_cell's_moment_μB": 2, "moment_on_the_guest_μB": 0.28, "highest_filled_orbital": {"eV": 0.01, "percent_on_the_guest": 10}, "lowest_empty_orbital": {"eV": 0.21, "percent_on_the_guest": 22}}, "-1": {"nearest_atoms_Å": {"As": [2.35, 2.36, 2.36, 2.39]}, "guest_off_its_site_Å": 0.03, "largest_move_of_a_host_atom_Å": 0.1, "the_cell's_moment_μB": 1, "moment_on_the_guest_μB": 0.18, "highest_filled_orbital": {"eV": 0.15, "percent_on_the_guest": 23}, "lowest_empty_orbital": {"eV": 0.31, "percent_on_the_guest": 27}}, "-2": {"no_atom_moved_in_this_functional": true, "nearest_atoms_Å": {"As": [2.33, 2.34, 2.34, 2.34]}, "guest_off_its_site_Å": 0.01, "largest_move_of_a_host_atom_Å": 0.13, "the_cell's_moment_μB": 0, "highest_filled_orbital": {"eV": 0.29, "percent_on_the_guest": 31}, "lowest_empty_orbital": {"eV": 1.64, "percent_on_the_guest": 0}}}}, "HSE06": {"moments_and_shares": "Hirshfeld's and Voronoi's, in our DFT code", "nearest_atoms_of_the_replaced_atom_Å": {"As": [2.45, 2.45, 2.45, 2.45]}, "by_charge": {"+1": {"is_settled": false, "nearest_atoms_Å": {"As": [2.34, 2.39, 2.39, 2.4]}, "guest_off_its_site_Å": 0.01, "largest_move_of_a_host_atom_Å": 0.1, "the_cell's_moment_μB": 1, "moment_on_the_guest_μB": 0.18, "highest_filled_orbital": {"eV": -0.09, "percent_on_the_guest": 5}, "lowest_empty_orbital": {"eV": 0.21, "percent_on_the_guest": 7}}, "0": {"nearest_atoms_Å": {"As": [2.36, 2.4, 2.4, 2.4]}, "guest_off_its_site_Å": 0.01, "largest_move_of_a_host_atom_Å": 0.08, "the_cell's_moment_μB": 2, "moment_on_the_guest_μB": 0.31, "highest_filled_orbital": {"eV": -0.07, "percent_on_the_guest": 4}, "lowest_empty_orbital": {"eV": 0.43, "percent_on_the_guest": 16}}, "-1": {"nearest_atoms_Å": {"As": [2.37, 2.37, 2.37, 2.4]}, "guest_off_its_site_Å": 0.03, "largest_move_of_a_host_atom_Å": 0.09, "the_cell's_moment_μB": 1, "moment_on_the_guest_μB": 0.22, "highest_filled_orbital": {"eV": 0.05, "percent_on_the_guest": 10}, "lowest_empty_orbital": {"eV": 0.58, "percent_on_the_guest": 21}}, "-2": {"nearest_atoms_Å": {"As": [2.36, 2.37, 2.37, 2.37]}, "guest_off_its_site_Å": 0.01, "largest_move_of_a_host_atom_Å": 0.1, "the_cell's_moment_μB": 0, "highest_filled_orbital": {"eV": 0.19, "percent_on_the_guest": 15}, "lowest_empty_orbital": {"eV": 2.05, "percent_on_the_guest": 0}}}}, "DD-RSH-CAM": {"moments_and_shares": "Hirshfeld's and Voronoi's, in our DFT code", "nearest_atoms_of_the_replaced_atom_Å": {"As": [2.44, 2.44, 2.44, 2.44]}, "by_charge": {"-1": {"nearest_atoms_Å": {"As": [2.42, 2.44, 2.44, 2.45]}, "guest_off_its_site_Å": 0.02, "largest_move_of_a_host_atom_Å": 0.05, "the_cell's_moment_μB": 1, "moment_on_the_guest_μB": 0.83, "highest_filled_orbital": {"eV": -0.11, "percent_on_the_guest": 2}, "lowest_empty_orbital": {"eV": 2.08, "percent_on_the_guest": 51}}, "-2": {"nearest_atoms_Å": {"As": [2.37, 2.38, 2.38, 2.38]}, "guest_off_its_site_Å": 0.01, "largest_move_of_a_host_atom_Å": 0.09, "the_cell's_moment_μB": 0, "highest_filled_orbital": {"eV": 0.15, "percent_on_the_guest": 10}, "lowest_empty_orbital": {"eV": 2.17, "percent_on_the_guest": 0}}}}}, "structure": {"host": {"relaxed_in": "r²SCAN", "relaxed_by": "our DFT code", "cell": {"a": 11.34}, "sites": [["Ga", "4a", 0, 0, 0], ["Ga", "24g", 0.0002, 0.25, 0.25], ["Al", "4b", 0.5, 0.5, 0.5], ["As", "16e", 0.3751, 0.3751, 0.3751], ["As", "16e", 0.875, 0.875, 0.875]], "starting_structure": "an ordered model of a disordered alloy, made by putting other elements into a structure from the Materials Project or the Crystallography Open Database and relaxing it with the learned potential PET-OMat"}, "defect_in_r²SCAN": {"supercell_vectors_Å": [[0.0, 11.34, 0.0], [-11.34, 0.0, 0.0], [0.0, 0.0, 11.34]], "the_16_nearest_atoms_from_the_guest_by_charge_Å": {"0": [["As", 1.35, 1.35, -1.36], ["As", -1.38, 1.35, 1.39], ["As", 1.35, -1.38, 1.39], ["As", -1.38, -1.38, -1.36], ["Ga", 2.81, -2.8, 0.0], ["Ga", -2.8, 2.81, 0.0], ["Ga", 2.82, 0.01, 2.8], ["Ga", 0.0, 2.82, 2.8], ["Ga", -2.8, 0.0, -2.82], ["Ga", 0.0, -2.8, -2.82], ["Ga", 2.81, 2.81, -0.05], ["Ga", 0.05, 2.81, -2.82], ["Ga", 2.81, 0.05, -2.82], ["Ga", 0.02, -2.83, 2.82], ["Ga", -2.83, 0.02, 2.82], ["Ga", -2.82, -2.82, -0.03]], "-1": [["As", 1.34, 1.34, -1.38], ["As", 1.37, -1.4, 1.31], ["As", -1.41, 1.37, 1.31], ["As", -1.38, -1.37, -1.38], ["Ga", -0.03, 2.8, 2.76], ["Ga", 2.81, -0.03, 2.76], ["Ga", 0.04, -2.82, 2.78], ["Ga", -2.82, 0.05, 2.78], ["Ga", 2.8, 2.8, -0.08], ["Ga", 0.0, -2.8, -2.83], ["Ga", -2.8, 0.0, -2.83], ["Ga", 0.05, 2.81, -2.83], ["Ga", 2.81, 0.05, -2.83], ["Ga", -2.82, -2.82, -0.06], ["Ga", 2.83, -2.83, 0.01], ["Ga", -2.83, 2.83, 0.0]], "-2": [["As", 1.34, 1.34, -1.34], ["As", -1.34, 1.38, 1.34], ["As", 1.38, -1.34, 1.34], ["As", -1.34, -1.34, -1.38], ["Ga", 0.08, -2.79, 2.78], ["Ga", -2.79, 0.08, 2.79], ["Ga", -2.79, -2.79, -0.08], ["Ga", 2.8, 0.06, -2.8], ["Ga", 2.8, 2.8, -0.06], ["Ga", 0.06, 2.8, -2.81], ["Ga", -0.04, 2.82, 2.8], ["Ga", 2.82, -0.04, 2.8], ["Ga", -2.8, 2.82, 0.04], ["Ga", -2.8, -0.04, -2.82], ["Ga", 2.82, -2.8, 0.04], ["Ga", -0.04, -2.8, -2.82]]}}}, "notes": {"on all the methods": ["Charges from +2 to −4 were calculated, in a supercell of 64 atoms whose images lie 11.3 Å apart. There, at one mean-value k-point, away from Γ, VASP relaxed 42 defect structures with PBEsol, and then, with r²SCAN, the best at each charge that the defect held. A relaxation stops, often at its first step in the second functional, once it is predicted to gain under 4 meV more in the first or 8 meV in the second (16 after its first step), and that gain is counted. One that runs out of steps may have up to 50 meV left. The size correction (after Kumagai and Oba) uses a static permittivity of 13.1. Of the structures in PBEsol, 20 began from random distortions, at charges of +2, +1, 0, −1 and −2. Where PBEsol left other forms near the best there, the lowest few were relaxed in r²SCAN too. That stage found no clearly lower state that is counted.", "Only the nearest neighbours are listed, so longer bonds may be left out.", "Every value leaves out spin–orbit coupling, which in r²SCAN narrows the host's gap by 0.10 eV (10%).", "The host was relaxed with its symmetry kept. On a coarser k-mesh that both codes took, VASP's gap with the supercell's PAW files differs from our DFT code's in HSE06 by −0.015 eV (−1.0%), and in DD-RSH-CAM by −0.066 eV (−3.8%). The conduction-band bottom is set by our DFT code's gap, so depths below it from VASP's cells would change by as much against VASP's own.", "DD-RSH-CAM's share of exact exchange comes from the electronic permittivity in r²SCAN, and wasn't made self-consistent. Fitted to the screening in the random-phase approximation on r²SCAN's bands, its inverse range is 1.20 Å⁻¹.", "The search can still miss a lower structure. In 91 settled defects of a random sample, twelve further random starting structures at each charge that they held lowered the least energy at some Fermi level by over 0.1 eV in 11, in r²SCAN's first supercell. The median of those falls was 0.4 eV (17% of the gap), and the largest 1.9 eV. Counting unstable charges too, 27 of 424 states fell by over 0.1 eV. This record's values include no such further random structures.", "To scale any error here, 0.1 eV is 6.7% of this crystal's gap in HSE06. The tests and other runs of ours that the methods' notes cite mostly used earlier builds of the programs."], "on r²SCAN": ["Aligned by the mean electrostatic potential, HSE06's valence-band top lies 0.17 eV below r²SCAN's, and its conduction-band bottom 0.25 eV above r²SCAN's, whose gap is 1.06 eV with the supercell's settings. Unless it is said below, a deep level stays put while those edges move, so its depth changes by that edge's shift.", "With r²SCAN, VASP also relaxed the states that are stable or nearly so in a larger supercell, of 128 atoms whose images lie 16.0 Å apart, and corrected them likewise. That changed their energies by +0.24 eV at +2, +0.07 eV at +1, +0.10 eV at 0, −0.02 eV at −1 and +0.01 eV at −2. In that cell they and the perfect crystal were last relaxed with four k-points in place of one, which by itself changed their energies by up to 0.01 eV, except that a state with a trapped or a widely spread carrier kept one, and takes that change from a state without it. The results include those changes, while the structures and the relaxation that follows a capture are the first cell's. Any other charge takes the change of the nearest one that was repeated. Counting from the valence-band top, the first cell alone gave (0/−1) at 0.26 eV; (−1/−2) at 0.57 eV. Not all of that is settled. A still larger cell might move (0/−1) by up to as much again, either way.", "At a charge of 0 and −1 the hole has a wide orbital made of the band's own states, so that hole's energy is counted from the valence-band top, and moves with it from r²SCAN to HSE06. It isn't clear whether one of its orbitals shifts with a band edge from r²SCAN to HSE06, which leaves its donor level and its acceptor level unsettled.", "At a charge of −2, it has 4 As at 2.34 Å, where Al had 4 As at 2.45 Å. At a charge of −1, with one unpaired electron and 43% of the atoms' spin on one Cu and one As, it has 4 As at 2.35 to 2.39 Å, where Al had 4 As at 2.45 Å. At a charge of 0, with two unpaired electrons and 48% of the atoms' spin on one Cu and three As, it has 4 As at 2.35 to 2.38 Å, where Al had 4 As at 2.45 Å.", "These energies put the crystal 2 meV per atom above its competing phases of other formulas, which is within the functional's error, so it is taken as level with them, which narrows the chemical potentials' range or fixes them.", "The following capture's numbers are only for information, and aren't settled, since a carrier has a wide orbital, which so small a cell confines. At a charge of −1 the defect can capture an electron from the conduction-band bottom, which frees 0.88 eV. The atoms then move, by 1.6 amu^½ Å in mass-weighted distance, and give 0.08 eV to phonons, so the emission peaks at 0.80 eV. They relax too little within the cell for the phonons' energy to be told from noise, but by a classical estimate the band is 0.15 eV wide at half its height at 300 K. As it came, that energy is 26 meV, for a Huang–Rhys factor of 3.0, which is only for information. The two states' parabolas cross 2.1 eV up, which is the classical barrier to capture without light. Any error in HSE06's gap passes into these energies.", "Where Cu has a partly filled d or f shell, its levels are less sure, since r²SCAN misplaces such a shell.", "These numbers aren't settled, and are only for information. Counted from the valence-band top, the runs put the level (0/−1) at 0.14 eV.", "With the Fermi level at the valence-band top, the formation energy is 1.89 eV at a charge of +2 and 1.51 eV at +1. By these runs those charges are never stable, and in a larger cell the defect may not keep them.", "With the Fermi level less than 0.36 eV below the conduction-band bottom its energy is below zero, so it would form until it had pushed the Fermi level back.", "The chemical potentials rest on energies at 0 K in r²SCAN, by our DFT code, of the elements, the host and any competing phases, each relaxed within its symmetry and searched for lower magnetic states in small cells. Those phases were picked from lists of known and predicted crystals by earlier calculations and learned potentials' estimates, so one may have been missed. Unmeasured cells that seem to be only the host with a little of the guest weren't counted.", "The potentials depend on a compound of which our lists have no measured structure. If it isn't really so stable, the defect would usually cost less."], "on HSE06": ["Our DFT code then relaxed the perfect cell and seven of the defect's structures in HSE06, on the same lattice. The perfect cell's atoms hardly moved. The valence-band top and the gap of 1.48 eV are HSE06's by our DFT code for the crystal's own cell, whose atoms were relaxed likewise, but on a k-mesh and with its symmetry kept. That hardly changed the gap.", "A carrier is widely spread in the hybrid. In so small a cell such a hole's exchange with itself and the size correction tend to make its level too deep, and it may really be shallow. The levels beside a charge of +1 aren't settled.", "A charge of +1 isn't counted, since its last carriers are probably the band's own, which only so small a cell holds near the defect.", "At each structure's end our DFT code searched for a lower electronic state, with the net spin free. The atoms were held in that search, so it can miss a state that is lower only once they have moved. For the states that count it found none more than 0.03 eV lower.", "With r²SCAN, VASP also relaxed the states that are stable or nearly so in a larger supercell, of 128 atoms whose images lie 16.0 Å apart, and corrected them likewise. That changed their energies by +0.24 eV at +2, +0.07 eV at +1, +0.10 eV at 0, −0.02 eV at −1 and +0.01 eV at −2. In that cell they and the perfect crystal were last relaxed with four k-points in place of one, which by itself changed their energies by up to 0.01 eV, except that a state with a trapped or a widely spread carrier kept one, and takes that change from a state without it. HSE06 wasn't run in that cell, and its energies at those charges are given the same changes. A still larger cell might move a level by up to as much again, either way. Any other charge takes the change of the nearest one that was repeated.", "As the Fermi level rises through the gap, the defect's charge seems to go from +1 to 0, then −1, then −2. (+1/0) isn't settled, and came out 0.01 eV above the valence-band top and 1.47 eV below the conduction-band bottom. (0/−1) lies 0.19 eV above the valence-band top and 1.30 eV below the conduction-band bottom. (−1/−2) lies 0.68 eV above the valence-band top and 0.80 eV below the conduction-band bottom.", "Counting from the valence-band top, the study from r²SCAN's energies, in the same gap, has (0/−1) at 0.14 eV; (−1/−2) at 0.60 eV. Not all of that study's levels are settled.", "At a charge of −2, it has 4 As at 2.36 Å, where Al had 4 As at 2.45 Å. At a charge of −1, with one unpaired electron and 42% of the atoms' spin on one Cu and one As, it has 4 As at 2.37 to 2.40 Å, where Al had 4 As at 2.45 Å. At a charge of 0, with two unpaired electrons and 49% of the atoms' spin on one Cu and three As, it has 4 As at 2.36 to 2.40 Å, where Al had 4 As at 2.45 Å. At a charge of +1, with one unpaired electron and 49% of the atoms' spin on one Cu and two As, it has 4 As at 2.34 to 2.40 Å, where Al had 4 As at 2.45 Å.", "The defect's own relaxation in HSE06 gained 0.01 eV at +2, 0.01 eV at +1, 0.01 eV at 0, 0.01 eV at −1 and 0.02 eV at −2. At a charge of +1 and 0 a carrier has a wide orbital, which in so small a cell gains up to 0.09 eV too much by exchange with itself, so it may be bound that much less.", "The following capture's numbers are only for information, and aren't settled, since a carrier has a wide orbital, which so small a cell confines. At a charge of −1 the defect can capture an electron from the conduction-band bottom, which frees 0.80 eV. The atoms then move, by 1.5 amu^½ Å in mass-weighted distance, and give 0.09 eV to phonons, so the emission peaks at 0.71 eV. By the forces that set off that motion, the phonons' mean energy is 26 meV, and so the Huang–Rhys factor is 3.7. That makes the band 0.12 eV wide at half its height in the cold, and 0.17 eV at 300 K. The two states' parabolas cross 1.3 eV up, which is the classical barrier to capture without light. Any error in HSE06's gap passes into these energies.", "Where Cu has a partly filled d or f shell, its levels are less sure, since its starting structures and spins come from semilocal functionals, and a hybrid too can misplace such a shell."], "on DD-RSH-CAM": ["Our DFT code then relaxed the perfect cell and seven of the defect's structures in DD-RSH-CAM, on the same lattice. The perfect cell's atoms moved by up to 0.01 Å, which gained 0.00 eV, and the defect's structures were given the same moves beforehand. The valence-band top and the gap of 1.71 eV are DD-RSH-CAM's by our DFT code for the crystal's own cell, whose atoms were relaxed likewise, but on a k-mesh and with its symmetry kept. That hardly changed the gap. DD-RSH-CAM's share of exact exchange falls from 100% at short range to 9% at long range, which is the inverse of the crystal's electronic permittivity, and is half way between at 0.4 Å.", "At each structure's end our DFT code searched for a lower electronic state, with the net spin free. The atoms were held in that search, so it can miss a state that is lower only once they have moved. For the states that count it found none more than 0.03 eV lower.", "With r²SCAN, VASP also relaxed the states that are stable or nearly so in a larger supercell, of 128 atoms whose images lie 16.0 Å apart, and corrected them likewise. That changed their energies by +0.24 eV at +2, +0.07 eV at +1, +0.10 eV at 0, −0.02 eV at −1 and +0.01 eV at −2. In that cell they and the perfect crystal were last relaxed with four k-points in place of one, which by itself changed their energies by up to 0.01 eV, except that a state with a trapped or a widely spread carrier kept one, and takes that change from a state without it. DD-RSH-CAM wasn't run in that cell, and its energies at those charges are given the same changes. A still larger cell might move a level by up to as much again, either way. Any other charge takes the change of the nearest one that was repeated.", "As the Fermi level rises through the gap, the defect's charge goes from 0 to −1, then −2. (0/−1) isn't settled: at a charge of 0, a further hole may well be held like the one before it, but this method can't show by how much. (−1/−2) lies 0.95 eV above the valence-band top and 0.76 eV below the conduction-band bottom. It isn't known whether the defect can turn positive.", "Counting from the valence-band top, the study from r²SCAN's energies, in HSE06's gap of 1.5 eV, has (0/−1) at 0.14 eV; (−1/−2) at 0.60 eV. That puts (0/−1) 1.35 eV and (−1/−2) 0.88 eV below HSE06's conduction-band bottom. Not all of that study's levels are settled.", "At a charge of −2, it has 4 As at 2.37 Å, where Al had 4 As at 2.44 Å. At a charge of −1, with one unpaired electron and 83% of the atoms' spin on one Cu, it has 4 As at 2.42 to 2.45 Å, where Al had 4 As at 2.44 Å.", "The defect's own relaxation in DD-RSH-CAM gained 0.03 eV at +2, 0.03 eV at +1, 0.03 eV at 0, 0.15 eV at −1 and 0.06 eV at −2.", "At a charge of −2 the defect can capture a hole from the valence-band top, which frees 0.95 eV. The atoms then move, by 1.9 amu^½ Å in mass-weighted distance, and give 0.17 eV to phonons, so the emission peaks at 0.79 eV. Of that relaxation, 0.03 eV is the correction for the cell's size, mostly for the ions' polarisation beyond it. The motion and its forces are only those within the cell. By the forces that set off that motion, the phonons' mean energy is 23 meV, and so the Huang–Rhys factor is 7.3. That makes the band 0.14 eV wide at half its height in the cold, and 0.22 eV at 300 K. The two states' parabolas cross 0.94 eV up, which is the classical barrier to capture without light. Any error in DD-RSH-CAM's gap passes into these energies. Stiff modes rule the phonons' mean energy, so the Huang–Rhys factor is a lower bound. This isn't the light of a transition within Cu's own d or f shells, which wasn't calculated. This hybrid's light, as it's calculated here, wasn't checked against measurement. This capture's relaxation rests on one k-point in the first supercell, and has no usable check on more. ", "Where Cu has a partly filled d or f shell, its levels are less sure, since its starting structures and spins come from semilocal functionals, and a hybrid too can misplace such a shell.", "These further numbers aren't settled. By DD-RSH-CAM's own states, at +2, +1, 0, −1 and −2, (0/−1) lies 0.03 eV inside the valence band, and (+1/−1) lies 0.02 eV above the valence-band top. The energy of so spread a hole depends on the cell. At its one k-point, the perfect crystal's highest filled level lies 0.22 eV below the valence-band top, and the hole gains up to 0.15 eV by exchange with itself."]}, "run_times": ["HSE06 single point, with a search for lower states, in our DFT code, 2 runs (64 atoms): 139 to 328 s each on 8 vCPUs (AMD EPYC, Intel Xeon).", "HSE06 relaxation, with a search for lower states, in our DFT code, 8 runs (64 atoms): 191 to 2,609 s each on 8 vCPUs (AMD EPYC, Intel Xeon).", "HSE06 band edges of the host in our DFT code, 2 runs (16 atoms): 33 s each on 16 vCPUs (AMD EPYC).", "HSE06 relaxation of the host's own cell in our DFT code (16 atoms): 37 s on 16 vCPUs (Intel Xeon).", "DD-RSH-CAM single point, with a search for lower states, in our DFT code, 2 runs (64 atoms): 414 to 5,046 s each on 8 vCPUs (AMD EPYC, Intel Xeon).", "DD-RSH-CAM relaxation, with a search for lower states, in our DFT code, 8 runs (64 atoms): 244 to 8,287 s each on 8 vCPUs (AMD EPYC, Intel Xeon).", "DD-RSH-CAM band edges of the host in our DFT code, 2 runs (16 atoms): 34 to 36 s each on 16 vCPUs (AMD EPYC).", "DD-RSH-CAM relaxation of the host's own cell in our DFT code (16 atoms): 61 s on 8 vCPUs (AMD EPYC).", "HSE06 single point of a reference in our DFT code, 2 runs (1 atoms): 7 to 14 s each on 8 vCPUs (AMD EPYC).", "r²SCAN single point, with a search for lower states, in our DFT code, 4 runs (64 atoms): 46 to 382 s each on 8 vCPUs (AMD EPYC, Intel Xeon).", "r²SCAN single point of a reference in our DFT code, 2 runs (1 atoms): 3 to 4 s each on 8 vCPUs (AMD EPYC)."]}